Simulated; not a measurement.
{"series": "Ti on Al's site in AlN, at each charge, as a scatterer of heat", "what_changes": "the charge", "about": "These values are gathered from the members' own records, and the series may have further members that aren't given here. A pair of members is compared in the methods that have both. The methods disagree on it if two put it in opposite orders, each by more than any stated margin, and it's otherwise too close to tell if one is within that margin. Signs are counted likewise. A percentage is null where the mean size is within the margin. Agreement between methods doesn't show that they're right.", "quantities": [{"quantity": "the thermal resistivity that 1e20 defects per cm³ add at 300 K, in m K/kW", "methods_and_checks": ["Each value is from VASP's force constants in that method, our T-matrix for one defect, and phono3py's Boltzmann equation, with our own sum over the three lowest branches. HSE06 and PBEsol take part of their force constants from r²SCAN, so the three aren't independent. Scattering by free carriers is left out, and for dopants that give them the measured added resistivity is typically four times r²SCAN's. For other impurities r²SCAN's is typically off by a factor of 1.6, either way. Both missed our pass mark of 1.5. Defects nearly always lower the conductivity, so the tally of signs says little here."], "members": [{"member": "a charge of +1", "r²SCAN": 1.56, "HSE06": 1.49, "PBEsol": 1.63}, {"member": "a charge of 0", "note": "It's rough in PBEsol, for a reason that its own record gives.", "r²SCAN": 3.35, "HSE06": 3.4, "PBEsol": 3.93}, {"member": "a charge of −1", "r²SCAN": 3.7, "HSE06": 3.82, "PBEsol": 3.95}], "agreement": {"all methods": {"on_each_member's_sign": {"agree": 3, "disagree": 0}, "on_each_pair's_order": {"agree": 3, "disagree": 0}}, "HSE06 against r²SCAN": {"on_each_member's_sign": {"agree": 3, "disagree": 0}, "on_each_pair's_order": {"agree": 3, "disagree": 0}, "mean_difference": 0.0333, "mean_absolute_difference_as_percent_of_the_mean_size": 2.8, "mean_absolute_difference_in_changes_between_members_as_percent_of_their_mean_size": 8.9}, "PBEsol against r²SCAN": {"on_each_member's_sign": {"agree": 3, "disagree": 0}, "on_each_pair's_order": {"agree": 3, "disagree": 0}, "mean_difference": 0.3, "mean_absolute_difference_as_percent_of_the_mean_size": 10.5, "mean_absolute_difference_in_changes_between_members_as_percent_of_their_mean_size": 23.8}}}, {"quantity": "the fall in the conductivity, as a mean over directions, at 300 K with 1e20 defects per cm³, in per cent", "methods_and_checks": ["Each value is from VASP's force constants in that method, our T-matrix for one defect, and phono3py's Boltzmann equation, with our own sum over the three lowest branches. HSE06 and PBEsol take part of their force constants from r²SCAN, so the three aren't independent. Scattering by free carriers is left out, and for dopants that give them the measured added resistivity is typically four times r²SCAN's. For other impurities r²SCAN's is typically off by a factor of 1.6, either way. Both missed our pass mark of 1.5. Defects nearly always lower the conductivity, so the tally of signs says little here."], "members": [{"member": "a charge of +1", "r²SCAN": 34.6, "HSE06": 33.2, "PBEsol": 33.4}, {"member": "a charge of 0", "note": "It's rough in PBEsol, for a reason that its own record gives.", "r²SCAN": 53.2, "HSE06": 53.2, "PBEsol": 54.8}, {"member": "a charge of −1", "r²SCAN": 55.6, "HSE06": 56.1, "PBEsol": 54.9}], "agreement": {"margin": 1.0, "all methods": {"on_each_member's_sign": {"agree": 3, "disagree": 0}, "on_each_pair's_order": {"agree": 2, "disagree": 0, "too_close_to_tell": 1}}, "HSE06 against r²SCAN": {"on_each_member's_sign": {"agree": 3, "disagree": 0}, "on_each_pair's_order": {"agree": 3, "disagree": 0}, "mean_difference": -0.3, "mean_absolute_difference_as_percent_of_the_mean_size": 1.3, "mean_absolute_difference_in_changes_between_members_as_percent_of_their_mean_size": 9.0}, "PBEsol against r²SCAN": {"on_each_member's_sign": {"agree": 3, "disagree": 0}, "on_each_pair's_order": {"agree": 2, "disagree": 0, "too_close_to_tell": 1}, "mean_difference": -0.1, "mean_absolute_difference_as_percent_of_the_mean_size": 2.4, "mean_absolute_difference_in_changes_between_members_as_percent_of_their_mean_size": 13.3}}}, {"quantity": "the guest's mean stiffness against being moved alone, as a change in per cent from that of the atom that it replaces", "methods_and_checks": ["Each value is from VASP's force constants in that method, our T-matrix for one defect, and phono3py's Boltzmann equation, with our own sum over the three lowest branches. HSE06 and PBEsol take part of their force constants from r²SCAN, so the three aren't independent. Scattering by free carriers is left out, and for dopants that give them the measured added resistivity is typically four times r²SCAN's. For other impurities r²SCAN's is typically off by a factor of 1.6, either way. Both missed our pass mark of 1.5."], "members": [{"member": "a charge of +1", "r²SCAN": 33.0, "HSE06": 36.0, "PBEsol": 35.0}, {"member": "a charge of 0", "note": "It's rough in PBEsol, for a reason that its own record gives.", "r²SCAN": -19.0, "HSE06": -18.0, "PBEsol": -19.0}, {"member": "a charge of −1", "r²SCAN": -29.0, "HSE06": -32.0, "PBEsol": -20.0}], "agreement": {"margin": 2.0, "all methods": {"on_each_member's_sign": {"agree": 3, "disagree": 0}, "on_each_pair's_order": {"agree": 2, "disagree": 0, "too_close_to_tell": 1}}, "HSE06 against r²SCAN": {"on_each_member's_sign": {"agree": 3, "disagree": 0}, "on_each_pair's_order": {"agree": 3, "disagree": 0}, "mean_difference": 0.333, "mean_absolute_difference_as_percent_of_the_mean_size": 8.6, "mean_absolute_difference_in_changes_between_members_as_percent_of_their_mean_size": 9.7}, "PBEsol against r²SCAN": {"on_each_member's_sign": {"agree": 3, "disagree": 0}, "on_each_pair's_order": {"agree": 2, "disagree": 0, "too_close_to_tell": 1}, "mean_difference": 3.67, "mean_absolute_difference_as_percent_of_the_mean_size": 13.6, "mean_absolute_difference_in_changes_between_members_as_percent_of_their_mean_size": 14.5}}}]}